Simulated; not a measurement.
{"formula": "CuNi5Br12", "space_group": "C2/m", "property": "Bader charges", "method": {"name": "r²SCAN+U+rVV10 (U = 3 eV on Cu and 2.4 eV on Ni), with Bader's analysis of the density", "program": "our DFT code", "known_error": "In our tests on over 100 crystals, our DFT code's and VASP's mean charges of an element differed by 0.01 e in the median, and by about 0.3 e at most, in perchlorates, where our DFT code's match a calculation with all the electrons."}, "notes": ["Sites are numbered by element in the order of the structure's list, and are given only where an element's atoms differ by 0.05 e or more.", "A Bader charge is not an oxidation state: in a salt it's usually smaller, and in an alloy it also counts how the atoms share the space.", "Our own script averages the atoms' charges, and gives any maximum of the density on a bond between two like atoms of a non-metal or metalloid to those atoms.", "The remaining notes are on the crystal's structure and ground state.", "In our tests on five chlorides and bromides, the gap in r²SCAN with a U was up to 1.5 eV too narrow.", "r²SCAN+U+rVV10 can choose the wrong magnetic order, or give one to a crystal that really has none.", "Where Cu is beyond divalent, the gap and the moments can be false: r²SCAN with a U gave both to LaCuO₃, whose films are paramagnetic metals (Wang et al., arXiv:2504.07369, 2025)."], "values": {"mean_charges_e": {"Cu": 0.84, "Ni": 1.01, "Br": -0.49}, "charges_of_unlike_sites_e": {"Br1": -0.5, "Br2": -0.44, "Br3": -0.5, "Br4": -0.5}, "mean_basin_volumes_Å3": {"Cu": 11.3, "Ni": 11.0, "Br": 30.0}}, "structure": {"cell": {"a": 6.308, "b": 11.055, "c": 12.381, "beta": 99}, "sites": [["Cu", "2a", 0, 0, 0], ["Ni", "2d", 0, 0.5, 0.5], ["Ni", "4g", 0, 0.3305, 0], ["Ni", "4h", 0, 0.1665, 0.5], ["Br", "4i", 0.1302, 0, 0.383], ["Br", "4i", 0.2866, 0, 0.8869], ["Br", "8j", 0.1306, 0.3336, 0.3832], ["Br", "8j", 0.2112, 0.1706, 0.1197]], "relaxed_in": "r²SCAN+U+rVV10 (U = 3 eV on Cu and 2.4 eV on Ni)", "starting_structure": "a calculated one from the Alexandria database"}, "ground_state": {"method": "r²SCAN+U+rVV10", "program": "our DFT code", "energy_above_hull_meV_per_atom": 11, "magnetic_order": "ferrimagnetic"}, "run_times": {"this_property": ["Our DFT code, r²SCAN+U+rVV10 single point with Bader charges (18 atoms, 96 k-points, spin-polarised): 57 s on 16 vCPUs (Intel Xeon)."]}}